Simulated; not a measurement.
{"layers_of": "iPr-amd", "formula": "C8H17N2", "series": "Only the coverage changes.", "abbreviations": {"iPr-amd": "N,N'-diisopropylacetamidinate, C8H17N2"}, "face": "Ni₂Al₃(10-11)", "about": "Part of a network of reactions for the thermal atomic layer deposition of Ni2Al3 on itself. The slab was cut from the crystal at rev-vdW-DF2's lattice (a = 4.023, c = 4.895 Å), and is 8.5 Å thick, with its lowest 56% of atoms held and Al outermost. In rev-vdW-DF2 it had the lowest surface energy of 27 endings of 9 low-index faces that aren't polar, each in its smallest cell, at chemical potentials midway between those of the film's equilibria with its two neighbouring solids. In rev-vdW-DF2's tests of this slab with Cl, CO and an adatom, a finer k-mesh than the energies' moved an energy of adsorption by up to 0.01 eV (0.9%), a wider cell (where the site was the same) by 0.01 eV (0.9%), and more held layers by 0.04 eV (2.9%), where the percentages are of those energies' mean size.", "method": "Plane-wave PAW DFT in our DFT code. rev-vdW-DF2 made the structures and vibrations, from starts that learned potentials proposed, and r²SCAN+rVV10, optB88-vdW and RPBE are single points on those structures. optB88-vdW is close kin to rev-vdW-DF2, so their agreement shows little. RPBE has no dispersion, so it binds large fragments too weakly, to the slab and to each other. A star marks what is adsorbed. Energies are electronic, with no zero-point energy unless they say so. PET-MAD ran with D3 dispersion. The slab is Al96Ni48, with its lowest 80 atoms held, in a cell of 1.93 nm² by 30 Å, with a dipole correction. Its k-mesh is 2×2 shifted for structures and 3×3 for energies, which are extrapolated from a Gaussian smearing of 0.2 eV. Each energy had a search for lower electronic states. rev-vdW-DF2's also tested for a magnet, and the other methods have spin only where it found one. Each layer is the lowest that was found with every copy whole and touching the slab, and with no atom of the slab over about 1.8 Å from its site. It has to repeat with the cell, so an order that doesn't fit is missed. Copies may not come within bonding distance, of about 1.25 single bonds, except by metal, Si or B atoms, or as bare P. Nothing here tests a layer against breaking up, or against a compound of the film. The cell holds only a few copies, and some counts can't pack evenly in it. So where the binding jumps, and by how much, depends on the cell as well as on the ligand. ", "known_errors": ["Against 9 binding energies of H, O and small molecules on Ru, Rh and Ir, derived from measurements, the mean absolute error was 0.33 eV (29% of the mean size) in rev-vdW-DF2, 0.49 (43%) in r²SCAN+rVV10, 0.33 (29%) in optB88-vdW and 0.29 (25%) in RPBE. In rev-vdW-DF2, all of them were too strong. RPBE's error is mostly that of NH₃ and two alkanes, which it binds too weakly or not at all. In rev-vdW-DF2, 7 differences between them of over 0.2 eV (0.61 on average) were 25% off, and 100% had the right sign. So rev-vdW-DF2 missed our pass mark (0.2 eV and 25%, with differences under 50% off and 85% right in sign). Trends between faces are barely tested. No measured case had a halogen, a precursor or a large ligand, or was on Mo or a compound.", "Against the 7 densest layers seen in vacuum on Ru and Rh, the mean absolute error was 0.10 of a layer (17% of the mean size) in rev-vdW-DF2, 0.14 (23%) in r²SCAN+rVV10, 0.10 (17%) in optB88-vdW and 0.08 (14%) in RPBE. Ours end where one more molecule binds by under 30 kT, partly at assumed temperatures, and Cl's and Br's were 56% and 31% too dense in rev-vdW-DF2, though slow sticking may limit the measured ones. Against 2 measured falls of binding with coverage on Ru, the mean absolute error was 0.18 eV (41% of the mean size) in rev-vdW-DF2, 0.15 (34%) in r²SCAN+rVV10, 0.18 (40%) in optB88-vdW and 0.07 (16%) in RPBE. So rev-vdW-DF2 met our pass mark (20% in the layers, and 0.2 eV and 50% in the falls). No measured case was of a large ligand, or on Mo or a compound.", "For 42 random fragments and faces, a search twice as long from another seed differed by 0.010 eV a copy on average over 216 counts (4% of their mean change with coverage), and 0.24 at worst, where no atom of the slab had moved by over 0.8 Å. Where one had, it was 0.037 eV a copy on average over 69 counts (11% of their mean change with coverage), and 0.23 at worst.", "In 54 random cases with no spin in the narrower cells, VASP's r²SCAN+rVV10 gave the changes in a copy's mean energy with coverage within 0.011 eV of this program's on average (2.4% of their mean size), and 0.05 eV at worst."], "search": "At each count the learned potential PET-MAD began 64 to 96 relaxations, of ordered and random arrangements and of changes to the lowest. Another learned potential also ranked the lowest, with short anneals. DFT relaxed up to 5 of each count, and a lower one may exist.", "reaction": "8 CH4(g) + 2 NH3(g) → iPr-amd* + 10.5 H2(g)", "how_to_read": "A further copy's energy is the mean for those added since the row before. Structures have z from the clean slab's highest atom, and leave out H. Distances between copies leave out H.", "clean_face_in_rev-vdW-DF2": {"sides_Å": [[14.46, 0.0], [-5.51, 13.37]], "repeats_of_its_smallest_cell": 8, "work_function_eV": 3.88, "highest_atoms_Å": "Ni 13.11 0.91 -1.29; Ni 7.00 2.58 -1.29; Ni 0.88 4.25 -1.29; Ni 9.23 5.92 -1.29; Ni 3.12 7.59 -1.29; Ni -2.99 9.26 -1.28; Ni 5.36 10.94 -1.29; Ni -0.75 12.61 -1.29; Ni 9.63 3.23 -1.21; Ni 3.52 4.90 -1.21; Ni -2.59 6.58 -1.21; Ni 5.76 8.25 -1.21; Ni -0.35 9.92 -1.21; Ni 8.00 11.59 -1.21; Ni 1.89 13.26 -1.21; Ni 1.28 1.56 -1.21; Al 11.39 2.06 0.00; Al 5.28 3.73 0.00; Al -0.84 5.39 0.00; Al 7.52 7.07 0.00; Al 1.41 8.75 0.00; Al 9.76 10.42 0.00; Al 3.64 12.09 0.00; Al 3.04 0.38 0.00; Al 11.02 4.72 -0.05; Al 4.92 6.39 -0.05; Al -1.19 8.06 -0.06; Al 7.16 9.73 -0.06; Al 1.04 11.41 -0.05; Al -5.07 13.08 -0.05; Al 8.79 1.38 -0.06; Al 2.68 3.05 -0.06; Al -0.49 2.75 0.00; Al 7.86 4.42 -0.01; Al 1.74 6.10 -0.01; Al 10.09 7.77 -0.01; Al 3.98 9.44 -0.01; Al -2.13 11.11 0.00; Al 6.22 12.78 -0.01; Al 5.61 1.08 -0.01"}, "layers": [{"copies": 1, "per_nm²": 0.5, "each_further_copy_eV": {"rev-vdW-DF2": 4.22, "r²SCAN+rVV10": 5.02, "optB88-vdW": 3.99, "RPBE": 7.2, "range": "3.21 eV, 63% of their mean size (1.03 eV without RPBE)", "signs": "agree"}, "in_rev-vdW-DF2": {"copies_by_their_bonds": {"N to 1 Al (×2)": 1}, "bonds_to_the_slab_Å": {"N–Al": "1.96"}, "mean_bader_charge_e": -1.05, "work_function_eV": 3.29, "largest_move_of_a_slab_atom_Å": 0.4, "structure_Å": "C 2.45 4.59 4.32; C 2.29 4.59 2.82; N 2.21 3.42 2.16; C 2.03 2.12 2.88; C 0.64 1.94 3.50; C 3.19 1.68 3.78; N 2.28 5.75 2.15; C 2.54 7.06 2.83; C 3.89 7.17 3.55; C 1.35 7.62 3.61"}}, {"copies": 2, "per_nm²": 1.0, "each_further_copy_eV": {"rev-vdW-DF2": 4.25, "r²SCAN+rVV10": 5.07, "optB88-vdW": 3.93, "RPBE": 7.66, "range": "3.73 eV, 71% of their mean size (1.14 eV without RPBE)", "signs": "agree"}, "mean_of_all_copies_eV": {"rev-vdW-DF2": 4.24, "r²SCAN+rVV10": 5.05, "optB88-vdW": 3.96, "RPBE": 7.43}, "in_rev-vdW-DF2": {"copies_by_their_bonds": {"N to 1 Al (×2)": 2}, "bonds_to_the_slab_Å": {"N–Al": "1.96 to 1.98"}, "to_the_nearest_other_copy_Å": "3.91", "mean_bader_charge_e": -1.07, "work_function_eV": 2.87, "largest_move_of_a_slab_atom_Å": 0.36, "structure_Å": "C 1.06 2.88 4.32; C 1.04 2.94 2.80; N -0.05 2.56 2.13; C -1.23 1.96 2.83; C -2.14 2.96 3.55; C -0.95 0.68 3.62; N 2.15 3.35 2.15; C 3.32 3.92 2.86; C 4.09 2.96 3.78; C 3.10 5.31 3.47; C -1.32 9.61 4.28; C -1.57 9.61 2.79; N -1.65 10.78 2.13; C -1.50 12.08 2.83; C -2.75 12.49 3.63; C -0.17 12.31 3.55; N -1.63 8.44 2.14; C -1.75 7.14 2.86; C -0.54 6.72 3.71; C -3.11 6.95 3.55"}}, {"copies": 3, "per_nm²": 1.6, "each_further_copy_eV": {"rev-vdW-DF2": 4.66, "r²SCAN+rVV10": 5.51, "optB88-vdW": 4.31, "RPBE": 8.28, "range": "3.97 eV, 70% of their mean size (1.20 eV without RPBE)", "signs": "agree"}, "mean_of_all_copies_eV": {"rev-vdW-DF2": 4.38, "r²SCAN+rVV10": 5.2, "optB88-vdW": 4.08, "RPBE": 7.72}, "in_rev-vdW-DF2": {"copies_by_their_bonds": {"N to 1 Al (×2)": 3}, "bonds_to_the_slab_Å": {"N–Al": "1.98 to 2.00"}, "to_the_nearest_other_copy_Å": "3.60 to 3.82", "mean_bader_charge_e": -1.09, "work_function_eV": 2.6, "largest_move_of_a_slab_atom_Å": 0.38, "structure_Å": "C 10.41 6.28 4.32; C 10.49 6.27 2.80; N 10.43 7.43 2.13; C 10.50 8.75 2.82; C 9.31 9.10 3.73; C 11.87 9.08 3.40; N 10.56 5.10 2.16; C 10.48 3.79 2.87; C 11.76 3.36 3.59; C 9.20 3.55 3.68; C 3.17 6.44 4.28; C 3.23 6.33 2.77; N 2.14 5.93 2.10; C 0.95 5.38 2.80; C 0.18 6.34 3.70; C 1.20 3.99 3.39; N 4.36 6.69 2.13; C 5.50 7.31 2.85; C 6.39 6.33 3.62; C 5.17 8.60 3.62; C 0.45 13.02 4.35; C 0.49 13.01 2.84; N 0.00 14.07 2.16; C -0.89 15.04 2.86; C -0.16 16.19 3.56; C -2.04 14.42 3.68; N 0.98 11.94 2.20; C 1.80 10.95 2.97; C 1.04 10.10 4.00; C 3.12 11.56 3.47"}}, {"copies": 4, "per_nm²": 2.1, "each_further_copy_eV": {"rev-vdW-DF2": 5.06, "r²SCAN+rVV10": 5.7, "optB88-vdW": 4.64, "RPBE": 9.6, "range": "4.96 eV, 79% of their mean size (1.06 eV without RPBE)", "signs": "agree"}, "mean_of_all_copies_eV": {"rev-vdW-DF2": 4.55, "r²SCAN+rVV10": 5.32, "optB88-vdW": 4.22, "RPBE": 8.19}, "in_rev-vdW-DF2": {"copies_by_their_bonds": {"N to 1 Al (×2)": 4}, "bonds_to_the_slab_Å": {"N–Al": "1.97 to 2.00"}, "to_the_nearest_other_copy_Å": "3.15 to 3.16", "mean_bader_charge_e": -1.09, "work_function_eV": 2.31, "largest_move_of_a_slab_atom_Å": 0.36, "structure_Å": "C 10.88 6.55 4.27; C 10.64 6.41 2.78; N 10.36 7.51 2.07; C 10.26 8.83 2.75; C 9.15 8.94 3.81; C 11.61 9.39 3.20; N 10.71 5.20 2.20; C 10.83 3.97 3.03; C 12.26 3.63 3.44; C 9.88 3.86 4.24; C 3.31 6.78 4.27; C 3.31 6.47 2.78; N 2.18 6.08 2.18; C 0.98 5.72 2.98; C 0.10 6.91 3.36; C 1.22 4.82 4.21; N 4.46 6.62 2.10; C 5.70 7.02 2.81; C 6.18 6.08 3.92; C 5.71 8.51 3.21; C 0.89 13.24 4.27; C 0.65 13.10 2.78; N 0.37 14.20 2.07; C 0.28 15.51 2.75; C 1.63 16.08 3.20; C -0.83 15.63 3.80; N 0.73 11.89 2.20; C 0.84 10.66 3.03; C -0.11 10.55 4.24; C 2.27 10.32 3.44; C 7.79 13.46 4.27; C 7.79 13.16 2.78; N 8.94 13.30 2.10; C 10.17 13.71 2.81; C 10.66 12.76 3.92; C 10.18 15.19 3.21; N 6.66 12.77 2.17; C 5.46 12.41 2.98; C 4.57 13.60 3.36; C 5.70 11.50 4.20"}}, {"copies": 5, "per_nm²": 2.6, "each_further_copy_eV": {"rev-vdW-DF2": 11.21, "r²SCAN+rVV10": 12.17, "optB88-vdW": 10.87, "RPBE": 16.58, "range": "5.71 eV, 45% of their mean size (1.30 eV without RPBE)", "signs": "agree"}, "mean_of_all_copies_eV": {"rev-vdW-DF2": 5.88, "r²SCAN+rVV10": 6.69, "optB88-vdW": 5.55, "RPBE": 9.87}, "in_rev-vdW-DF2": {"copies_by_their_bonds": {"N to 1 Al (×2)": 2, "N to 1 Al": 1, "H to 1 Al; N to 1 Al (×2)": 1, "C to 1 Al; N to 1 Al (×2)": 1}, "bonds_to_the_slab_Å": {"C–Al": "2.08", "H–Al": "2.03", "N–Al": "1.87 to 2.04"}, "to_the_nearest_other_copy_Å": "3.06 to 3.12", "mean_bader_charge_e": -1.25, "work_function_eV": 2.96, "largest_move_of_a_slab_atom_Å": 0.72, "structure_Å": "C 3.25 6.61 4.36; C 3.18 6.40 2.87; N 2.00 6.30 2.24; C 0.73 6.42 3.03; C 0.39 7.85 3.45; C 0.56 5.48 4.22; N 4.34 6.37 2.21; C 5.53 5.79 2.89; C 5.28 4.30 3.10; C 6.15 6.41 4.16; C 2.47 2.64 2.68; C 1.17 2.31 3.35; N 1.12 1.84 4.56; C 2.26 1.74 5.44; C 2.59 3.09 6.09; C 1.94 0.72 6.54; N 0.05 2.55 2.58; C -1.28 2.62 3.26; C -1.95 3.97 2.97; C -1.44 2.41 4.78; C -0.38 10.94 4.33; C -0.57 11.21 2.85; N -1.72 10.84 2.26; C -2.96 10.99 3.11; C -3.12 12.48 3.40; C -3.19 10.26 4.44; N 0.45 11.77 2.17; C 1.09 12.94 2.87; C 1.89 12.74 4.17; C 0.00 14.01 3.08; C 9.78 4.85 4.35; C 9.46 4.85 2.87; N 10.10 5.68 2.04; C 10.46 7.02 2.52; C 11.92 7.22 2.82; C 9.58 7.59 3.63; N 8.60 3.98 2.32; C 8.32 2.71 3.03; C 7.77 2.80 4.49; C 9.57 1.83 3.01; C 7.34 9.44 2.64; C 6.34 10.23 1.80; N 4.98 9.70 1.98; C 4.24 10.26 3.11; C 2.85 9.67 3.11; C 4.84 10.03 4.52; N 6.45 11.69 1.92; C 7.04 12.17 3.18; C 6.10 12.98 4.07; C 8.30 12.94 2.88"}}], "denser_layers": "With 6 copies DFT's relaxations left no such layer: one of the slab's atoms left its site (3 starts); a copy rose out of contact with the slab (1 start). Beyond 4 in the cell further copies bind over 3.5 eV more weakly than a lone one in rev-vdW-DF2, so those rows are forced packings. A real layer may saturate well before that.", "whether_the_methods_agree_on_further_copies": {"margin_eV": 0.05, "on_each_member's_sign": {"agree": 5, "disagree": 0}, "on_each_pair's_order": {"agree": 9, "disagree": 1}}, "run_times": ["a search for a fragment's layers with the learned potential PET-MAD (306 atoms): 11,540 s on 16 vCPUs (Intel Xeon).", "anneals by molecular dynamics, and relaxations with a learned potential, and not DFT, 6 runs (171 to 306 atoms): 72 to 237 s each on one shared H100.", "relaxations with a learned potential, and not DFT, 6 runs (171 to 306 atoms): 2 to 7 s each on one shared H100.", "rev-vdW-DF2 relaxation of a slab in our DFT code, 27 runs (144 to 306 atoms): 109 to 4,556 s each on 16 vCPUs (AMD EPYC, Intel Xeon).", "a run of our DFT code that needed more memory, 3 runs (144 to 198 atoms): 247 to 572 s each on 16 vCPUs (AMD EPYC, Intel Xeon).", "rev-vdW-DF2 single point on a slab in our DFT code, with a search for lower electronic states, 6 runs (144 to 279 atoms): 316 to 1,145 s each on 32 vCPUs (AMD EPYC, Intel Xeon).", "r²SCAN+rVV10 single point on a slab in our DFT code, with a search for lower electronic states, 3 runs (144 to 198 atoms): 300 to 460 s each on 16 vCPUs (AMD EPYC, Intel Xeon).", "optB88-vdW single point on a slab in our DFT code, with a search for lower electronic states, 3 runs (144 to 198 atoms): 168 to 311 s each on 16 vCPUs (AMD EPYC, Intel Xeon).", "RPBE single point on a slab in our DFT code, with a search for lower electronic states, 3 runs (144 to 198 atoms): 117 to 268 s each on 16 vCPUs (AMD EPYC, Intel Xeon).", "rev-vdW-DF2 single point on a slab in our DFT code, with a search for lower electronic states (144 atoms): 91 s on 16 vCPUs (Intel Xeon).", "r²SCAN+rVV10 single point on a slab in our DFT code, with a search for lower electronic states, 3 runs (225 to 279 atoms): 287 to 306 s each on 32 vCPUs (AMD EPYC, Intel Xeon).", "optB88-vdW single point on a slab in our DFT code, with a search for lower electronic states, 3 runs (225 to 279 atoms): 87 to 158 s each on 32 vCPUs (AMD EPYC, Intel Xeon).", "RPBE single point on a slab in our DFT code, with a search for lower electronic states, 3 runs (225 to 279 atoms): 83 to 295 s each on 32 vCPUs (AMD EPYC, Intel Xeon)."]}